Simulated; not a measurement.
{"formula": "LiSrAl3N4", "space_group": "P-1", "property": "relaxed structure and ground state", "method": {"name": "LDA", "program": "dft", "in_general": "The crystal is relaxed with density functional theory in a plane-wave PAW code, using LDA, the local density approximation, with spin. DFT starts from a learned potential's guess (PET-MAD or PET-OMat) where that lies near the starting structure, and from the starting structure too where the guess goes far. A few collinear magnetic orders are tried wherever a moment survives, and the relaxation keeps the starting symmetry unless such an order lowers it. All this is at 0 K, for perfectly ordered crystals, without zero-point energy, spin–orbit coupling, a Hubbard U or long-range dispersion forces.", "caveats": ["Its PAW files were made for PBE, and in tests two programs' LDA formation energies typically differed by 0.01 eV per atom, and by 0.02 in oxides."]}, "structure": {"cell": {"a": 5.773, "b": 7.386, "c": 9.812, "alpha": 83.56, "beta": 76.82, "gamma": 79.57}, "sites": [["Li", "2i", 0.0351, 0.1781, 0.3849], ["Li", "2i", 0.2966, 0.3174, 0.855], ["Sr", "2i", 0.478, 0.1154, 0.1285], ["Sr", "2i", 0.497, 0.3662, 0.3724], ["Al", "2i", 0.0314, 0.9384, 0.1248], ["Al", "2i", 0.0515, 0.4541, 0.6236], ["Al", "2i", 0.0607, 0.7026, 0.8675], ["Al", "2i", 0.3187, 0.0571, 0.5996], ["Al", "2i", 0.3258, 0.5592, 0.1021], ["Al", "2i", 0.3313, 0.7934, 0.3527], ["N", "2i", 0.1197, 0.4139, 0.2219], ["N", "2i", 0.13, 0.1445, 0.9948], ["N", "2i", 0.1508, 0.6334, 0.4725], ["N", "2i", 0.1568, 0.9077, 0.7382], ["N", "2i", 0.3057, 0.7914, 0.1662], ["N", "2i", 0.3312, 0.2955, 0.6446], ["N", "2i", 0.3393, 0.0266, 0.4094], ["N", "2i", 0.3473, 0.5676, 0.9072]], "relaxed_in": "LDA", "starting_structure": "a calculated one from the Materials Project", "before_relaxation": {"space_group": "P-1", "cell": {"a": 5.885, "b": 7.531, "c": 9.998, "alpha": 83.58, "beta": 76.82, "gamma": 79.55}, "sites": [["Li", "2i", 0.0327, 0.1745, 0.3875], ["Li", "2i", 0.2906, 0.3201, 0.8559], ["Sr", "2i", 0.4762, 0.1165, 0.1283], ["Sr", "2i", 0.4975, 0.3653, 0.3737], ["Al", "2i", 0.0309, 0.9382, 0.1246], ["Al", "2i", 0.052, 0.4543, 0.6234], ["Al", "2i", 0.0642, 0.7037, 0.867], ["Al", "2i", 0.3211, 0.0572, 0.6], ["Al", "2i", 0.3244, 0.559, 0.1023], ["Al", "2i", 0.3319, 0.7915, 0.3521], ["N", "2i", 0.1137, 0.4163, 0.2202], ["N", "2i", 0.1263, 0.1449, 0.9961], ["N", "2i", 0.1512, 0.6319, 0.4711], ["N", "2i", 0.1591, 0.9097, 0.7389], ["N", "2i", 0.302, 0.7906, 0.1673], ["N", "2i", 0.3308, 0.2953, 0.644], ["N", "2i", 0.338, 0.0226, 0.4116], ["N", "2i", 0.3492, 0.5691, 0.9077]]}}, "values": {"volume_Å3_per_atom": 11.1, "density_g_per_cm3": 3.85, "formation_energy_eV_per_atom": -1.462, "band_gap_eV": 2.84, "least_direct_gap_eV": 3.07, "magnetic_order": "none"}, "notes_on_the_results": {"notes": ["Relaxed LiSrAl₃N₄: space group P-1, 36 atoms in the primitive cell, 11.10 Å³ per atom, 3.85 g/cm³", "Neighbours: Li1 and Li2 have 4 N at 1.95 to 2.27 Å [LiN₄, with angles of 90 to 122°]. Sr1 and Sr2 have 8 N at 2.61 to 2.94 Å [SrN₈ cube; more N from 3.53 Å]. Al1 and Al4 have 4 N at 1.84 to 1.95 Å and 2 Al at 2.60 to 2.62 Å [AlN₄, with angles of 93 to 120°]. Al2, Al3, Al5 and Al6 have 4 N at 1.85 to 1.95 Å and 1 Al at 2.60 to 2.62 Å [AlN₄, with angles of 93 to 120°]. N1, N3, N4, N6 and N8 have 3 Al at 1.84 to 1.95 Å, 1 Li at 2.03 to 2.27 Å and 2 Sr at 2.64 to 2.85 Å. N2 and N7 have 3 Al at 1.87 to 1.95 Å, 1 Li at 1.95 to 1.97 Å and 2 Sr at 2.61 to 2.82 Å. N5 has 3 Al (1 at 1.85 and 2 at 1.87 Å), 1 Li at 2.26 Å and 2 Sr at 2.71 and 2.94 Å. The shortest Li–Al distance is 2.64 Å, Sr–Al 3.06 Å, Sr–Sr 3.14 Å, Li–Sr 3.16 Å and Li–Li 3.29 Å.", "Formation energy: −1.462 eV per atom, from bcc Li (space group Im-3m), fcc Sr (space group Fm-3m), fcc Al (space group Fm-3m) and N₂ molecules.", "Magnetism: no moments survive from a start with parallel spins.", "Band gap (LDA): 2.84 eV, indirect, from a point near k = (0.13, 0.32, 0.5) to the zone-boundary point k = (0.5, 0.5, 0.5). The least direct gap is 3.07 eV, at a point near k = (0.25, 0.41, 0.56). Here k is in the reciprocal axes of the conventional cell."]}, "run_times": {"this_calculation": ["The learned potential PET-MAD, first guess at the structure, which DFT may not use (36 atoms): 16 s on 4 vCPUs (AMD EPYC).", "LDA single point, 2 runs (36 atoms): 7 s (30 k-points, spin-polarised) and 10 s (108 k-points) on 16 vCPUs (AMD EPYC).", "LDA relaxation (36 atoms, 30 k-points, 6 steps): 10 s on 16 vCPUs (AMD EPYC).", "LDA single point with band energies, 3 runs (36 atoms, 30 k-points): from 12 s (bands at 30 k-points) to 40 s (bands at 118 k-points) on 16 vCPUs (Intel Xeon), summing to 69 s.", "Together these used 27 vCPU-minutes."]}}